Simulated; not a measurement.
{"reaction": "Cu(OtBu) → Cu(OH) + Me2C=CH2", "what": "Loss of an alkene from OtBu in (tert-butoxo)copper, in the gas", "ligands": {"OtBu": "tert-butoxo", "OH": "hydroxo"}, "about": "Each species is calculated as one uncharged molecule in vacuum, in its lowest form found, whatever its form in a real solid, liquid or vapour. Molecules are chosen to fill series, and some have never been made.", "series": ["Loss of an alkene from OtBu in M(OtBu), in the gas", "Loss of an alkene from X in CuX, in the gas"], "method": {"program": "The DFT code, in Gaussian basis sets, with all electrons and scalar relativity (X2C).", "structures": "Shapes, conformers and spins were searched with the learned potential OrbMol-v2. The lowest few of each spin were then relaxed in PBE0-D3(BJ), which also gave the harmonic vibrations. That used x2c-TZVPPall on C and H, and the energies' basis on other atoms.", "energies": "Single points on those structures, each with a search for lower electronic states, in x2c-TZVPPall (quadruple zeta from K on) with added diffuse functions, and with no counterpoise correction. Open shells are unrestricted, and so is a singlet where that lowers it. Each species has the spin that is lowest in ωB97M-V, which is the main method. ωB97M(2) is a double hybrid. Its second-order term can fail badly for a partly filled d shell, above all in the first row.", "CCSD(T)": "On restricted Hartree–Fock orbitals, in x2c-TZVPPall, plus MP2's change on going to x2c-QZVPPall with added diffuse functions. Hf to Hg instead have cc-pwCVTZ-PP and cc-pwCVQZ-PP, with core potentials. The valence is correlated, with any shells just under it, and the rest is frozen. It isn't extrapolated to a complete basis.", "thermal_terms": "An ideal gas at 1 bar, of rigid rotors with PBE0-D3(BJ)'s unscaled harmonic vibrations. The entropy of modes under about 100 cm⁻¹ is damped by Grimme's formula. Only one conformer counts, so entropies and free energies of floppy molecules are rough. All the methods share these terms, and the spin–orbit shift.", "charges_and_bond_orders": "Intrinsic charges and spin populations come from the DFT code's own form of intrinsic atomic orbitals, and bond orders are Wiberg–Mayer indices in similar orbitals.", "spin_orbit_coupling": "Only degenerate radicals' first-order lowering is counted, from their PBE0 orbitals, or for a free atom from the DFT code's built-in PBE atom."}, "check_against_measurements": "This kind of step is unchecked, as the check had no such case. On 16 measured enthalpies of reductive elimination (of H2, CH4, SiH4 or a halogen, mostly from groups 13 and 14), ωB97M-V is off by a mean of 11 kJ/mol (3.7%), and passes the marks that were set beforehand.", "check_of_the_search": "Of 139 random reactions that were searched again, with 2.5 times the effort and other random starts, 0 of 263 species and 2 of 32 saddles came out over 4 kJ/mol lower. The largest fall in a barrier was 41 kJ/mol (13%). The reaction enthalpies moved by a mean of 0.1 kJ/mol (0.04%). That leaves out 1 whose repeat hadn't ended.", "doubts": ["Some of these results are doubtful; see the notes after them."], "products_less_reactants": {"enthalpy_at_298_K_kJ_per_mol": {"ωB97M-V": 58.3, "PBE0-D3(BJ)": 65.5, "r²SCAN-D4": 67.2, "ωB97M(2)": 64.0, "CCSD(T)": 69.0}, "agreement": "The 5 values agree on its sign. They span 11 kJ/mol, or 18% of ωB97M-V's.", "its_parts_kJ_per_mol": {"ωB97M-V electronic energy": 66.8, "spin–orbit shift": 0.0, "PBE0-D3(BJ) zero-point energy": -11.9, "heating to 298 K": 3.4}, "PBE0-D3(BJ)_entropy_at_298_K_J_per_mol_K": 170, "ωB97M-V_Gibbs_energy_at_1_bar_kJ_per_mol": {"298 K": 8, "500 K": -28, "700 K": -63}, "D3(BJ)_dispersion's_part_of_PBE0's_value_kJ_per_mol": 10.9}, "barrier": {"path": "One step, in the reactant's spin, in which a hydrogen moves from the alkyl group's second carbon to the ligand's donor atom, whose bond to that group breaks. No other mechanism was searched, and one may be faster.", "search": "It's the lowest found in 16 tries with the learned potential OrbMol-v2, refined in PBE0-D3(BJ). Only the potential's own saddle, which lies close by, was followed downhill to both sides.", "check_against_measurements": "This kind of step is unchecked, as the check had no such case. A check on 9 measured activation energies (of β-hydride elimination from alkyls of B, Al and Ga, and of the decay of SiH4, Si2H6 and GeH4) missed its marks, as only 5 gave a saddle in PBE0. With ωB97M-V added for such saddles, 9 of the same cases give one, and ωB97M-V is off by a mean of 10 kJ/mol (6.3%), and most on Si2H6, whose saddle lies under its products. Its changes between like molecules are 83% off, and too few are clear for a verdict.", "from_the_separate_reactants_to_the_saddle_without_tunnelling": {"enthalpy_at_298_K_kJ_per_mol": {"ωB97M-V": 237.8, "PBE0-D3(BJ)": 210.6, "r²SCAN-D4": 198.8, "ωB97M(2)": 239.2, "CCSD(T)": 231.3}, "agreement": "The 5 values agree on its sign. They span 40 kJ/mol, or 17% of ωB97M-V's.", "its_parts_kJ_per_mol": {"ωB97M-V electronic energy": 255.8, "spin–orbit shift": 0.0, "PBE0-D3(BJ) zero-point energy": -18.3, "heating to 298 K": 0.3}, "PBE0-D3(BJ)_entropy_at_298_K_J_per_mol_K": 2, "ωB97M-V_Gibbs_energy_at_1_bar_kJ_per_mol": {"298 K": 237, "500 K": 237, "700 K": 236}, "D3(BJ)_dispersion's_part_of_PBE0's_value_kJ_per_mol": -0.2}, "saddle_in_PBE0-D3(BJ)": {"imaginary_wavenumber_cm⁻¹": 1634, "breaking": [{"bond": "C–H", "length_Å": 1.569, "order": 0.32}, {"bond": "O–C", "length_Å": 1.544, "order": 0.76}], "forming": [{"bond": "O–H", "length_Å": 1.11, "order": 0.51}], "moving_hydrogen's_intrinsic_charge_e": 0.33, "centre's_intrinsic_charge_e": 0.4, "atoms_Å": "Cu 0.000 0.000 0.000; C -1.675 -0.630 -3.624; C -0.537 0.116 -3.055; C -0.645 1.623 -3.099; C 0.837 -0.388 -3.434; O -0.822 -0.335 -1.606; H -1.462 -1.532 -4.185; H -1.667 -0.881 -2.075; H -2.545 -0.065 -3.940; H -1.637 1.942 -2.779; H -0.482 1.975 -4.120; H 0.097 2.097 -2.454; H 1.058 -0.115 -4.467; H 0.882 -1.474 -3.346; H 1.612 0.044 -2.796"}}, "rates": {"method": "Transition-state theory for this one path, with no tunnelling or recrossing. It's capped where the step or its reverse would outrun the collisions of hard spheres 5 Å across. It's the forward rate alone, in the high-pressure limit, so a small molecule at a reactor's pressure can be far slower, and a surface far faster. The rates aren't checked against measurements, and an error of 10 kJ/mol changes one 8-fold at 300 °C. The methods share their entropies, whose error can be tenfold too, and isn't in the spread.", "200 °C": {"log10_of_the_rate_per_s": {"ωB97M-V": -13.1, "PBE0-D3(BJ)": -10.1, "r²SCAN-D4": -8.8, "ωB97M(2)": -13.3, "CCSD(T)": -12.4}, "spread_across_methods_in_powers_of_ten": 4.5, "in_ωB97M-V": {"set_by": "the saddle", "ΔH_kJ_per_mol": 238, "log10_of_the_prefactor_of_exp(−ΔH/RT)_per_s": 13.2}}, "300 °C": {"log10_of_the_rate_per_s": {"ωB97M-V": -8.5, "PBE0-D3(BJ)": -6.0, "r²SCAN-D4": -4.9, "ωB97M(2)": -8.6, "CCSD(T)": -7.9}, "spread_across_methods_in_powers_of_ten": 3.7, "in_ωB97M-V": {"set_by": "the saddle", "ΔH_kJ_per_mol": 239, "log10_of_the_prefactor_of_exp(−ΔH/RT)_per_s": 13.3}}, "400 °C": {"log10_of_the_rate_per_s": {"ωB97M-V": -5.2, "PBE0-D3(BJ)": -3.1, "r²SCAN-D4": -2.1, "ωB97M(2)": -5.3, "CCSD(T)": -4.7}, "spread_across_methods_in_powers_of_ten": 3.1, "in_ωB97M-V": {"set_by": "the saddle", "ΔH_kJ_per_mol": 239, "log10_of_the_prefactor_of_exp(−ΔH/RT)_per_s": 13.4}}}, "species": [{"species": "Cu(OtBu)", "name": "(tert-butoxo)copper", "formula": "C4H9CuO", "spin": "singlet", "spins_tried": ["singlet", "triplet"], "starts_relaxed": {"by the learned potential": 30, "by DFT, until clearly higher": 3}, "in_PBE0-D3(BJ)": {"bonds_to_the_centre": [{"ligand": "OtBu", "count": 1, "distances_Å": {"Cu–O": 1.772}, "bond_order": 0.68, "relaxed_force_constant_N_per_m": 282, "ligand's_intrinsic_charge_e": -0.59}], "centre's_charge_e": {"intrinsic": 0.59, "Bader": 0.56}, "dipole_moment_D": 3.19, "highest_filled_level_eV": -6.35, "orbital_gap_eV": 3.82, "zero_point_energy_kJ_per_mol": 327.0, "entropy_at_298_K_J_per_mol_K": 364, "strongest_harmonic_infrared_bands_[cm⁻¹,km/mol]": [[986, 51], [1220, 99], [3024, 52], [3099, 84], [3130, 65]], "atoms_Å": "Cu 0.000 0.000 0.000; C -1.489 0.787 -2.745; C -0.356 1.646 -2.191; C -0.627 3.118 -2.501; C 0.971 1.225 -2.816; O -0.299 1.557 -0.791; H -1.296 -0.269 -2.529; H -2.432 1.065 -2.273; H -1.592 0.898 -3.827; H -1.567 3.426 -2.041; H -0.689 3.290 -3.577; H 0.173 3.736 -2.091; H 0.969 1.354 -3.902; H 1.166 0.169 -2.600; H 1.786 1.816 -2.395"}}, {"species": "Cu(OH)", "name": "hydroxocopper", "formula": "HCuO", "spin": "singlet", "spins_tried": ["singlet", "triplet"], "starts_relaxed": {"by the learned potential": 14, "by DFT, until clearly higher": 6}, "in_PBE0-D3(BJ)": {"bonds_to_the_centre": [{"ligand": "OH", "count": 1, "distances_Å": {"Cu–O": 1.763}, "bond_order": 0.73, "relaxed_force_constant_N_per_m": 310, "ligand's_intrinsic_charge_e": -0.61}], "centre's_charge_e": {"intrinsic": 0.61, "Bader": 0.56}, "dipole_moment_D": 3.79, "highest_filled_level_eV": -6.85, "orbital_gap_eV": 4.24, "zero_point_energy_kJ_per_mol": 31.8, "entropy_at_298_K_J_per_mol_K": 245, "strongest_harmonic_infrared_bands_[cm⁻¹,km/mol]": [[634, 40], [802, 72], [3876, 42]], "atoms_Å": "Cu 0.000 0.000 0.000; O -0.950 0.888 -1.190; H -0.386 1.514 -1.651"}}, {"species": "Me2C=CH2", "name": "isobutene", "formula": "C4H8", "smiles": "C=C(C)C", "spin": "singlet"}], "notes_on_the_results": {"doubts": ["The DFT code warned of the saddle in ωB97M-V (changed spin), so that method's value is less sure.", "The DFT code warned of the saddle in ωB97M(2) (changed spin), so that method's value is less sure.", "The DFT code warned of the saddle in r²SCAN-D4 (changed spin, unstable start), so that method's value is less sure.", "CCSD(T) is unsure for Cu(OH), whose T1 diagnostic is 0.041."]}, "run_times": ["search over shapes, conformers and spins, with the learned potential OrbMol-v2, 3 runs (3 to 15 atoms): 18 to 44 s each on 4 vCPUs (AMD EPYC, Intel Xeon).", "PBE0-D3(BJ) relaxations and vibrations, in the DFT code (15 atoms): 302 s on 8 vCPUs (AMD EPYC).", "single points in four functionals, with PBE0's charges and bond orders, in the DFT code, 2 runs (15 atoms): 265 to 416 s each on 8 vCPUs (AMD EPYC).", "PBE0-D3(BJ) relaxations and vibrations, in the DFT code, 2 runs (3 to 12 atoms): 16 to 84 s each on 4 vCPUs (AMD EPYC).", "single points in four functionals, with PBE0's charges and bond orders, in the DFT code, 2 runs (3 to 12 atoms): 53 to 89 s each on 4 vCPUs (AMD EPYC).", "CCSD(T) in a triple-zeta basis, and MP2 in a quadruple-zeta one, in the DFT code, 2 runs (15 atoms): 184 to 194 s each on 16 vCPUs (AMD EPYC).", "CCSD(T) in a triple-zeta basis, and MP2 in a quadruple-zeta one, in the DFT code (3 atoms): 12 s on 4 vCPUs (AMD EPYC).", "CCSD(T) in a triple-zeta basis, and MP2 in a quadruple-zeta one, in the DFT code (12 atoms): 16 s on 8 vCPUs (AMD EPYC).", "search for the saddle point, with the learned potential OrbMol-v2 (15 atoms): 149 s on 4 vCPUs (AMD EPYC).", "PBE0-D3(BJ) saddle search and vibrations, in the DFT code (15 atoms): 182 s on 8 vCPUs (AMD EPYC)."]}